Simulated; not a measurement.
{"formula": "Li2NiO2", "space_group": "Immm", "property": "infrared spectrum", "method": {"name": "r²SCAN+U (U = 2.4 eV on Ni), from the harmonic vibrations at Γ and the Born charges", "program": "dft", "known_error": "In our tests of r²SCAN on 200 measured infrared and Raman lines of 41 crystals, half of the frequencies were within 1.6% and nine in ten within 7%, soft ones worst, but no intensity was compared with a measurement."}, "notes": ["By symmetry, the optical modes are 2Ag + 2B2g + 2B3g, seen in Raman spectra alone; and 2B1u + 2B2u + 2B3u, seen in infrared spectra alone.", "Only a few kinds of bond are examined in naming a mode's motion, so it may also stretch others.", "The lines are at their harmonic, transverse frequencies. Stability away from Γ wasn't calculated. Intensities are areas, averaged over directions and for a mole of the formula as it's written. A relative one has the largest as 100, and is null where symmetry forbids the line. Brackets give the direction of the field that is absorbed. Only the main shares of the kinetic energy are given.", "The remaining notes are on the crystal's structure and ground state.", "A real form can lie above another if it is made at high pressure or temperature. DFT can also misrank two forms, as r²SCAN puts rutile above anatase, and hcp Co above bcc.", "In a compound of low-spin Fe, Co or Ni without moments, the gap in r²SCAN+U can be too wide as well as too narrow."], "values": {"infrared_active_lines": 6, "strongest_line_cm-1": 565, "its_intensity_km_per_mol": 925, "total_intensity_km_per_mol": 2441, "highest_polar_longitudinal_frequency_cm-1": 741, "lines": [{"frequency_cm-1": 289, "symmetry": "B3u (∥ a)", "relative_intensity": 19, "raman_active": false, "kinetic_energy": "Li 84%, Ni 15%"}, {"frequency_cm-1": 292, "symmetry": "B2u (∥ b)", "relative_intensity": 3, "raman_active": false, "kinetic_energy": "Ni 43%, O 30%, Li 27%"}, {"frequency_cm-1": 312, "symmetry": "B3g", "relative_intensity": null, "raman_active": true, "kinetic_energy": "O 94%"}, {"frequency_cm-1": 371, "symmetry": "B2g", "relative_intensity": null, "raman_active": true, "kinetic_energy": "Li 96%"}, {"frequency_cm-1": 393, "symmetry": "Ag", "relative_intensity": null, "raman_active": true, "kinetic_energy": "Li 100%", "motion": "stretches Li–O"}, {"frequency_cm-1": 432, "symmetry": "B1u (∥ c)", "relative_intensity": 50, "raman_active": false, "kinetic_energy": "Li 86%", "motion": "stretches Li–O"}, {"frequency_cm-1": 526, "symmetry": "B2g", "relative_intensity": null, "raman_active": true, "kinetic_energy": "O 96%", "motion": "stretches Ni–O"}, {"frequency_cm-1": 530, "symmetry": "B2u (∥ b)", "relative_intensity": 43, "raman_active": false, "kinetic_energy": "Li 59%, O 40%", "motion": "stretches Li–O"}, {"frequency_cm-1": 565, "symmetry": "B3u (∥ a)", "relative_intensity": 100, "raman_active": false, "kinetic_energy": "O 69%, Ni 28%", "motion": "stretches Ni–O"}, {"frequency_cm-1": 581, "symmetry": "B1u (∥ c)", "relative_intensity": 50, "raman_active": false, "kinetic_energy": "O 67%, Ni 33%", "motion": "stretches Ni–O"}, {"frequency_cm-1": 620, "symmetry": "B3g", "relative_intensity": null, "raman_active": true, "kinetic_energy": "Li 94%", "motion": "stretches Li–O"}, {"frequency_cm-1": 636, "symmetry": "Ag", "relative_intensity": null, "raman_active": true, "kinetic_energy": "O 100%", "motion": "stretches Ni–O"}]}, "structure": {"cell": {"a": 2.769, "b": 3.738, "c": 8.918}, "sites": [["Li", "4i", 0, 0, 0.2995], ["Ni", "2a", 0, 0, 0], ["O", "4j", 0.5, 0, 0.1423]], "relaxed_in": "r²SCAN+U (U = 2.4 eV on Ni)", "starting_structure": "a measured one from the Crystallography Open Database"}, "ground_state": {"method": "r²SCAN+U", "program": "dft", "energy_above_hull_meV_per_atom": 56, "magnetic_order": "none"}, "notes_on_the_results": {"notes": ["The Born charges, as means over directions and each element's atoms, are 1.12 for Li, 1.20 for Ni and −1.72 for O. A line's dipole needn't follow from the mean Born charges, since their principal values run from −0.35 to 2.70 for Ni and from −2.37 to −0.90 for O.", "The remaining notes are on the crystal's structure and ground state.", "The crystal lies 56 meV per atom above another structure of this formula, one from the Materials Project in space group P-3m1."]}, "run_times": {"this_property": ["r²SCAN+U DFPT Γ-point phonons, permittivity and Born charges with their ground state (5 atoms, 320 k-points, further k-points of its own for the field's response): 12 s on 16 vCPUs (Intel Xeon)."]}}